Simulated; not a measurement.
{"series": "on α-cristobalite SiO₂(101) with 4.9 single silanols per nm²: first POL₃ binds at O–H and loses L as HL; and in this step H₂O replaces the grafted group's L with OH, releasing HL", "what_changes": "the ligand L", "about": "These values are gathered from the members' own records, and the series may have further members that aren't given here. A pair of members is compared in the methods that have both. The methods disagree on it if two put it in opposite orders, each by more than any stated margin, and it's otherwise too close to tell if one is within that margin. Signs are counted likewise. A percentage is null where the mean size is within the margin. Agreement between methods doesn't show that they're right.", "quantities": [{"quantity": "the adsorption energy, in eV", "methods_and_checks": ["Plane-wave PAW DFT on slabs in VASP 6.6.1, with no zero-point terms. A learned potential proposed the structures, r²SCAN+rVV10 converged them, and any other method is a single point on those. This sort of step missed our check against measurements. Against 4 measured apparent activation energies, of silanes with silica's OH and of water with Al–CH₃, with zero-point terms added, r²SCAN+rVV10 was off by 0.27 eV on average (31% of their mean size), and too low in 2. On the same structures the error was 0.26 eV (30%) in HSE06-D3(BJ), 0.28 eV (33%) in rev-vdW-DF2, 0.48 eV (56%) in RPBE. Of 5 differences over 0.3 eV between those cases, r²SCAN+rVV10 had the right sign in 3, and was off by 0.45 eV (55%) on average. One reference was measured in supercritical CO₂, and one is our slope through two measured rates. No barrier of a metal precursor, or on a nitride, was checked. As a rough test of energies, one molecule's ligand exchanges in r²SCAN+rVV10 released this share of a whole cycle's measured heat, which includes the film's condensation: 72% for Al₂O₃. These checks, and any counts of repeated searches, are from calculations in our DFT code, another code. On our DFT code's structures for 81 cases, VASP's barriers and energies differed from that code's by a mean 0.016 eV in r²SCAN+rVV10 (1.4% of their mean size), by 0.009 eV or less in HSE06-D3(BJ) and RPBE (under 1%), and by 0.031 eV in rev-vdW-DF2 (3%). In the 38 quickest of 64 cases that were repeated whole, r²SCAN+rVV10's values differed by a median 0.013 eV (1%). But three of those searches ended with another path or site, and had values up to fourfold, or 1.5 eV, apart. RPBE has no dispersion term, so can put a state that dispersion binds, as it does a large adsorbed molecule, far too high. The methods' agreement is therefore also counted without it. A value “on a cluster” is a hybrid's on the slab, corrected to the named method on a cluster that is cut from it, and so isn't independent of that hybrid's."], "members": [{"member": "Cl", "note": "Its own record lists a doubt.", "r²SCAN+rVV10": -0.77, "CCSD(T) on a cluster": -0.75, "HSE06-D3(BJ)": -0.75, "rev-vdW-DF2": -0.71, "RPBE": -0.38, "ωB97M-V on a cluster": -0.75}, {"member": "OMe", "note": "Its own record lists a doubt.", "r²SCAN+rVV10": -0.73, "CCSD(T) on a cluster": -0.67, "HSE06-D3(BJ)": -0.68, "rev-vdW-DF2": -0.66, "RPBE": -0.33, "ωB97M-V on a cluster": -0.67}], "agreement": {"margin": 0.03, "all methods but CCSD(T) on a cluster and RPBE and ωB97M-V on a cluster": {"on_each_member's_sign": {"agree": 2, "disagree": 0}, "on_each_pair's_order": {"agree": 1, "disagree": 0}}, "all methods": {"on_each_member's_sign": {"agree": 2, "disagree": 0}, "on_each_pair's_order": {"agree": 1, "disagree": 0}}, "HSE06-D3(BJ) against r²SCAN+rVV10": {"on_each_member's_sign": {"agree": 2, "disagree": 0}, "on_each_pair's_order": {"agree": 1, "disagree": 0}, "mean_difference": 0.035, "mean_absolute_difference_as_percent_of_the_mean_size": 4.7, "mean_absolute_difference_in_changes_between_members_as_percent_of_their_mean_size": 75.0}, "rev-vdW-DF2 against r²SCAN+rVV10": {"on_each_member's_sign": {"agree": 2, "disagree": 0}, "on_each_pair's_order": {"agree": 1, "disagree": 0}, "mean_difference": 0.065, "mean_absolute_difference_as_percent_of_the_mean_size": 8.7, "mean_absolute_difference_in_changes_between_members_as_percent_of_their_mean_size": 25.0}, "CCSD(T) on a cluster against r²SCAN+rVV10": {"on_each_member's_sign": {"agree": 2, "disagree": 0}, "on_each_pair's_order": {"agree": 1, "disagree": 0}, "mean_difference": 0.04, "mean_absolute_difference_as_percent_of_the_mean_size": 5.3, "mean_absolute_difference_in_changes_between_members_as_percent_of_their_mean_size": 100.0}, "RPBE against r²SCAN+rVV10": {"on_each_member's_sign": {"agree": 2, "disagree": 0}, "on_each_pair's_order": {"agree": 1, "disagree": 0}, "mean_difference": 0.395, "mean_absolute_difference_as_percent_of_the_mean_size": 52.7, "mean_absolute_difference_in_changes_between_members_as_percent_of_their_mean_size": 25.0}, "ωB97M-V on a cluster against r²SCAN+rVV10": {"on_each_member's_sign": {"agree": 2, "disagree": 0}, "on_each_pair's_order": {"agree": 1, "disagree": 0}, "mean_difference": 0.04, "mean_absolute_difference_as_percent_of_the_mean_size": 5.3, "mean_absolute_difference_in_changes_between_members_as_percent_of_their_mean_size": 100.0}}}, {"quantity": "the reaction energy, in eV", "methods_and_checks": ["Plane-wave PAW DFT on slabs in VASP 6.6.1, with no zero-point terms. A learned potential proposed the structures, r²SCAN+rVV10 converged them, and any other method is a single point on those. This sort of step missed our check against measurements. Against 4 measured apparent activation energies, of silanes with silica's OH and of water with Al–CH₃, with zero-point terms added, r²SCAN+rVV10 was off by 0.27 eV on average (31% of their mean size), and too low in 2. On the same structures the error was 0.26 eV (30%) in HSE06-D3(BJ), 0.28 eV (33%) in rev-vdW-DF2, 0.48 eV (56%) in RPBE. Of 5 differences over 0.3 eV between those cases, r²SCAN+rVV10 had the right sign in 3, and was off by 0.45 eV (55%) on average. One reference was measured in supercritical CO₂, and one is our slope through two measured rates. No barrier of a metal precursor, or on a nitride, was checked. As a rough test of energies, one molecule's ligand exchanges in r²SCAN+rVV10 released this share of a whole cycle's measured heat, which includes the film's condensation: 72% for Al₂O₃. These checks, and any counts of repeated searches, are from calculations in our DFT code, another code. On our DFT code's structures for 81 cases, VASP's barriers and energies differed from that code's by a mean 0.016 eV in r²SCAN+rVV10 (1.4% of their mean size), by 0.009 eV or less in HSE06-D3(BJ) and RPBE (under 1%), and by 0.031 eV in rev-vdW-DF2 (3%). In the 38 quickest of 64 cases that were repeated whole, r²SCAN+rVV10's values differed by a median 0.013 eV (1%). But three of those searches ended with another path or site, and had values up to fourfold, or 1.5 eV, apart. RPBE has no dispersion term, so can put a state that dispersion binds, as it does a large adsorbed molecule, far too high. The methods' agreement is therefore also counted without it. A value “on a cluster” is a hybrid's on the slab, corrected to the named method on a cluster that is cut from it, and so isn't independent of that hybrid's."], "members": [{"member": "Cl", "note": "Its own record lists a doubt.", "r²SCAN+rVV10": -0.68, "CCSD(T) on a cluster": -0.67, "HSE06-D3(BJ)": -0.61, "rev-vdW-DF2": -0.57, "RPBE": -0.42, "ωB97M-V on a cluster": -0.67}, {"member": "OMe", "note": "Its own record lists a doubt.", "r²SCAN+rVV10": 0.06, "HSE06-D3(BJ)": 0.07, "rev-vdW-DF2": 0.08, "RPBE": -0.13}], "agreement": {"margin": 0.03, "all methods but CCSD(T) on a cluster and RPBE and ωB97M-V on a cluster": {"on_each_member's_sign": {"agree": 2, "disagree": 0}, "on_each_pair's_order": {"agree": 1, "disagree": 0}}, "all methods": {"on_each_member's_sign": {"agree": 1, "disagree": 1}, "on_each_pair's_order": {"agree": 1, "disagree": 0}}, "HSE06-D3(BJ) against r²SCAN+rVV10": {"on_each_member's_sign": {"agree": 2, "disagree": 0}, "on_each_pair's_order": {"agree": 1, "disagree": 0}, "mean_difference": 0.04, "mean_absolute_difference_as_percent_of_the_mean_size": 10.8, "mean_absolute_difference_in_changes_between_members_as_percent_of_their_mean_size": 8.1}, "rev-vdW-DF2 against r²SCAN+rVV10": {"on_each_member's_sign": {"agree": 2, "disagree": 0}, "on_each_pair's_order": {"agree": 1, "disagree": 0}, "mean_difference": 0.065, "mean_absolute_difference_as_percent_of_the_mean_size": 17.6, "mean_absolute_difference_in_changes_between_members_as_percent_of_their_mean_size": 12.2}, "RPBE against r²SCAN+rVV10": {"on_each_member's_sign": {"agree": 1, "disagree": 1}, "on_each_pair's_order": {"agree": 1, "disagree": 0}, "mean_difference": 0.035, "mean_absolute_difference_as_percent_of_the_mean_size": 60.8, "mean_absolute_difference_in_changes_between_members_as_percent_of_their_mean_size": 60.8}}}]}